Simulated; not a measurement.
{"formula": "Ta2VB4", "space_group": "Immm", "property": "optical response and colour of a metal", "method": {"name": "r²SCAN", "program": "dft", "known_error": "In our tests on 21 metals, its reflectance near 633 nm missed the measured one by 4 percentage points in the median, but by 19 to 28 in copper, TiN and AuAl₂, and in an earlier test by 38 in VN."}, "notes": ["The spectrum is that of independent particles, without local fields or spin–orbit coupling. The free electrons' damping isn't calculated, but taken as 0.1 eV. The transitions between bands are smeared by 0.1 eV, and their lifetimes, which would smooth peaks and dips, are left out.", "A reflectance is a flat surface's at normal incidence, and the colour is that of its mirror reflection in daylight. They and ε are means over polarisations. The film is free-standing and has that mean ε, and the sunlight is AM1.5G. The sphere is far smaller than the wavelength, and a value for a range is a mean over photon energy.", "These are the figures of the magnetic order that is given, and can change much with that order. The plasma energy and colour can be far off if the moments are false.", "The lowest plasmon is taken as the first energy at which ε₁ rises through zero with an ε₂ under 2, or under 5 if that zero is sharp. The strongest peak of energy loss can lie far higher. Over 8 eV ε₁ often grazes zero, so the plasmon can be many eV wide, and another zero could have counted. Its energy hasn't been tested against measurement."], "caution": "The crystal's structure or ground state is in some doubt; see the notes after the results.", "values": {"unscreened_plasma_energy_of_free_electrons_eV": 5.27, "least_unscreened_plasma_energy_over_polarisations_eV": 4.97, "polarisation_of_plasmon_and_onset": "along a", "lowest_plasmon_eV": 23.72, "interband_onset_eV": null, "reflectance_percent": {"450 nm": 50, "550 nm": 49, "633 nm": 51, "650 nm": 52}, "permittivity_at_633_nm": {"ε1": 2.0, "ε2": 19}, "interband_ε2": {"0.5 eV": 50, "0.75 eV": 30, "1 eV": 28, "1.25 eV": 27, "1.5 eV": 20, "2 eV": 19, "3 eV": 15, "5 eV": 10}, "colour_CIELAB": {"L*": 76, "a*": 1, "b*": 0, "C*": 1}, "sunlight_absorbed_by_an_opaque_piece_percent": 42, "daylight_through_a_10_nm_film_percent": 24, "width_of_hyperbolic_range_eV": 0.0, "absorption_of_a_small_sphere_in_water_um2_per_um3": {"400 to 700 nm": 13, "700 to 1350 nm": 5.7}, "mean_interband_ε2_from_800_to_2500_nm": 29}, "structure": {"cell": {"a": 3.081, "b": 3.226, "c": 13.823}, "sites": [["Ta", "4i", 0, 0, 0.1836], ["V", "2b", 0, 0.5, 0.5], ["B", "4i", 0, 0, 0.3708], ["B", "4j", 0.5, 0, 0.4383]], "relaxed_in": "r²SCAN", "starting_structure": "a calculated one from the Open Quantum Materials Database"}, "ground_state": {"method": "r²SCAN", "program": "dft", "energy_above_hull_meV_per_atom": 50, "magnetic_order": "ferromagnetic", "kind_of_order_is_decided_in_this_method": false}, "notes_on_the_results": {"notes": ["The free electrons' plasma energy is 5.27 eV (5.6 along a, 5.3 along b and 5.0 along c). The plasmon is given for light polarised along a, where the crystal conducts best. That polarisation's ε₁ first rises through zero at 1.78 eV, but with an ε₂ of 15 that is too damped to count as a plasmon. The lowest zero that is sharp, or has little loss, is the plasmon at 23.72 eV.", "For light polarised along a, the ε₂ of the transitions between bands is already over 1 at 0.3 eV, the lowest energy that is looked at, so no onset is given. A clear window, in which it stays under 1 just above the plasmon, is looked for only where the plasmon lies under 5 eV.", "At 633 nm, depending on the polarisation, it reflects 46% along a, 53% along b and 54% along c, a contrast of 9 points by the unrounded values.", "The absorption of a small sphere of it in water has no strong, clear peak between 0.5 and 5 eV, but rises to 46 μm² per μm³ by 5 eV. The sphere's plasmon needs ε₁ near −3.5 and a small ε₂.", "From 5.99 eV to 8 eV, the highest that is looked at, ε₁ is negative for one polarisation and positive for another, and that is the widest of several such stretches. But to count as hyperbolic it has to be larger in size than ε₂ in both, and no such range is 0.05 eV wide. Within that stretch it comes nearest at 7.56 eV, where ε is 2.0 + 8.6i along a, −3.9 + 8.0i along b and −0.81 + 7.0i along c.", "The remaining notes are on the crystal's structure and ground state.", "The magnetic order is undecided, since the lowest states are too close to rank with confidence. DFT often gives a metal weak moments that the real one lacks, so this one's may not be real."]}, "run_times": {"this_property": ["r²SCAN single point with independent-particle optics (7 atoms, 1,280 k-points, 640-point k-mesh for the optics, 67 bands, k·p interpolation between the k-points, spin-polarised): 40 s on 16 vCPUs (AMD EPYC)."]}}